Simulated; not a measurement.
{"formula": "MgZn4S5", "space_group": "P3m1", "property": "point defect", "of": {"defect": "Al on Mg's site", "site": ["Mg", "1a", 0, 0, 0.2048]}, "method": {"name": "HSE06 supercell at one k-point, with the atoms held where r²SCAN left them after a search in PBEsol, and corrected for its size", "program": "VASP 6.6.1, with our DFT code for the band gap and the permittivities, and pydefect 0.10.1 for the correction", "known_error": "Twenty donors' levels were 0.13 eV from measured ones on average, but the eight deeper than 0.1 eV were 0.3 off and the worst 1.2."}, "notes": ["Only the nearest neighbours are listed, so longer bonds may be left out.", "The remaining notes are on the crystal's structure and ground state.", "The gap in r²SCAN is typically 20 to 30% too narrow, by our tests."], "caution": "Some of these results are doubtful; see the notes after them.", "values": {"host_band_gap_eV": 3.45, "stable_charges": [1, 0], "transition_levels": [{"charges": "+1/0", "above_valence_band_eV": 3.4, "below_conduction_band_eV": 0.05, "kind": "shallow donor"}]}, "structure": {"cell": {"a": 3.844, "c": 31.549}, "sites": [["Mg", "1a", 0, 0, 0], ["Mg", "1a", 0, 0, 0.2048], ["Zn", "1a", 0, 0, 0.4055], ["Zn", "1a", 0, 0, 0.6023], ["Zn", "1a", 0, 0, 0.7991], ["Zn", "1b", "1/3", "2/3", 0.1022], ["Zn", "1b", "1/3", "2/3", 0.3071], ["Zn", "1b", "1/3", "2/3", 0.5039], ["Zn", "1b", "1/3", "2/3", 0.7007], ["Zn", "1b", "1/3", "2/3", 0.8974], ["S", "1a", 0, 0, 0.1269], ["S", "1a", 0, 0, 0.3313], ["S", "1a", 0, 0, 0.5281], ["S", "1a", 0, 0, 0.725], ["S", "1a", 0, 0, 0.9221], ["S", "1b", "1/3", "2/3", 0.0283], ["S", "1b", "1/3", "2/3", 0.2331], ["S", "1b", "1/3", "2/3", 0.4297], ["S", "1b", "1/3", "2/3", 0.6266], ["S", "1b", "1/3", "2/3", 0.8233]], "relaxed_in": "r²SCAN", "starting_structure": "a calculated one from the Alexandria database"}, "ground_state": {"method": "r²SCAN", "program": "our DFT code", "energy_above_hull_meV_per_atom": 18, "magnetic_order": "none"}, "notes_on_the_results": {"notes": ["Charges from +1 to −1 were calculated, in a supercell of 180 atoms whose images lie 11.5 Å apart. There, at one mean-value k-point, away from Γ, VASP relaxed 13 defect structures with PBEsol, and then, with r²SCAN, the best at each charge that the defect held. A relaxation stops, often at its first step in the second functional, once it is predicted to gain under 4 meV more in the first or 8 meV in the second, and that gain is counted. One that runs out of steps may have up to 50 meV left. The size correction (after Kumagai and Oba) uses a static permittivity of 8.0 to 8.2 by axis. Of two sites it is on the one that is lowest at a charge of +1, by 0.06 eV in PBEsol. Its other charges were started only there, and on another site its levels may differ.", "VASP then ran HSE06 on three of the defect's structures and on the perfect cell, with the atoms held. Those are the states that were stable in r²SCAN or might become so, and the hybrid hasn't tested any other charge. The valence-band top is the perfect cell's highest level, moved by r²SCAN's step from its k-point to the true top, and the gap of 3.5 eV is HSE06's by our DFT code.", "As the Fermi level rises through the gap, the defect's charge goes from +1 to 0. (+1/0) is shallow: no deeper state of its electron was found, and a hydrogen-like model with a calculated band mass of 0.22 free-electron masses binds it by roughly 0.046 eV. No negative state was found to be stable in the gap (though the crossing (+1/−1) lies only 0.27 eV inside the conduction band).", "Counting from the valence-band top, the study from r²SCAN's energies, in the same gap, has (+1/0) shallow, about 0.046 eV from the conduction-band bottom by a hydrogen-like model.", "At a charge of +1, it has 4 S at 2.26 to 2.30 Å, where Mg had 4 S at 2.39 to 2.46 Å.", "A shallow level's depth isn't the hybrid's own, since the model takes its mass and permittivity from the study in r²SCAN. HSE06 often makes so wide a gap too narrow, by a few tenths of an eV or, in the widest, by over 2 eV, so levels may lie further from one edge or both than is given, and one just inside the true gap may be missed."]}, "run_times": {"this_property": ["Our DFT code, r²SCAN single point (20 atoms, 36 k-points): 17 s on 4 vCPUs (AMD EPYC).", "Our DFT code, HSE06 single point (20 atoms, 36 k-points): 94 s on 16 vCPUs (AMD EPYC).", "Our DFT code, r²SCAN single point with band energies (20 atoms, 64 k-points, bands at 4 k-points): 37 s on 4 vCPUs (AMD EPYC).", "Our DFT code, r²SCAN DFPT Γ-point phonons, permittivity and Born charges with their ground state (20 atoms, 49 k-points, further k-points of its own for the field's response): 2.1 min on 16 vCPUs (AMD EPYC).", "pydefect, finite-size charge corrections, 19 runs: 3 to 14 s each on 4 vCPUs, summing to 91 s.", "Its runs, timed or not, include those on the perfect crystal, and the semilocal search for the defect's structures."]}}